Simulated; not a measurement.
{"formula": "Li2MgSnCl6", "space_group": "R3", "property": "spin–orbit splittings at the band edges", "method": {"name": "r²SCAN with spin–orbit coupling", "program": "dft", "known_error": "In our tests on 11 semiconductors with no atom heavier than tellurium, r²SCAN's split-off energies were typically 5% under the measured ones (in Carrier and Wei, arXiv:cond-mat/0403409), while its gaps are usually too narrow, and its spin splittings have had only one test against measurement (Sakano et al., arXiv:1205.3005)."}, "notes": ["The bands, and so the gap, were made self-consistent with spin–orbit coupling, with no atom moved.", "Coordinates of k are in the reciprocal axes of the conventional cell.", "The remaining notes are on the crystal's structure and ground state.", "The gap of a halide in r²SCAN is typically 25 to 35% too narrow, by our tests."], "values": {"r²SCAN_gap_without_the_coupling_eV": 3.91, "r²SCAN_gap_with_the_coupling_eV": 3.85, "valence_top_at": "near k = (0.01, 0.19, 1.49)", "conduction_bottom_at": "near k = (0.01, 0, 1.49)", "valence_spin_splitting_meV": 3, "conduction_spin_splitting_meV": 5, "conduction_spin_splitting_coefficient_α_eV_Å": 0.17}, "structure": {"cell": {"a": 6.565, "c": 17.994}, "sites": [["Li", "3a", 0, 0, 0], ["Li", "3a", 0, 0, 0.4929], ["Mg", "3a", 0, 0, 0.6898], ["Sn", "3a", 0, 0, 0.1979], ["Cl", "9b", 0.0044, 0.335, 0.7591], ["Cl", "9b", 0.0182, 0.6257, 0.2663]], "relaxed_in": "r²SCAN", "starting_structure": "a calculated one from the Alexandria database"}, "ground_state": {"method": "r²SCAN", "program": "dft", "energy_above_hull_meV_per_atom": 45, "magnetic_order": "none"}, "notes_on_the_results": {"notes": ["Without the coupling, neither edge is a threefold level that lies clear of the other bands, so no split-off energy is given.", "Spins at the valence edge: the band's two branches lie 3.1 meV apart. The edge is a valley away from the k-points at which time reversal makes them meet, so it has no linear coefficient.", "Spins at the conduction edge: the band's two branches lie 5.3 meV apart. The edge lies 0.016 Å⁻¹ from the zone-boundary point k = (0, 0, 1.5), where time reversal makes them meet, and 1.7 meV lower than the band there. Near that point they part by 2αk, with a linear coefficient α of 0.17 eV Å across [0 0 1] and next to nothing along it. The spins circle round the point at right angles to k, in Rashba's pattern. Their component along any one axis makes up at most 49% of their squared length, with each direction of k weighted by its splitting squared. Rashba's pattern makes up 97% of the spins' squared length, with the same weights."]}, "run_times": {"this_property": ["r²SCAN+SOC single point with band energies (10 atoms, 50 k-points, with a search for the band edges over many further k-points): 23 s on 16 vCPUs (Intel Xeon)."]}}